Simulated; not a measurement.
{"formula": "Ti5CrIr4", "space_group": "P4/mmm", "property": "Mössbauer parameters", "of": {"nucleus": "193Ir"}, "method": {"name": "r²SCAN", "program": "dft", "known_error": "These runs use the DFT code's usual PAW data, as the ground state did."}, "notes": ["The hyperfine field rests on the calculated magnetic order, leaves out its orbital and dipolar parts, which can be as large, and isn't given as a value. It has hardly been tested at this nucleus, and may be several times off.", "Spin–orbit coupling is left out, which can move the gradients at and beside Ir. In our tests it moved some heavy elements' by next to nothing, and Bi's in Bi₂Se₃ by over half.", "The gradients are those of the magnetic state, whose order, uneven filling of the orbitals or slight distortion can give a site a gradient or an asymmetry that the structure's symmetry forbids.", "The remaining notes are on the crystal's structure and ground state.", "r²SCAN puts the magnetic metals Cr, Fe and Co too low in energy beside many of their compounds, so one that has been made can seem unstable, most of all where that element is among its competing phases.", "r²SCAN can give a metal moments that are too large, or that the real one lacks, and can choose the wrong order."], "caution": "The crystal's structure or ground state is in some doubt; see the notes after the results.", "structure": {"cell": {"a": 3.117, "c": 15.115}, "sites": [["Ti", "1a", 0, 0, 0], ["Ti", "2g", 0, 0, 0.2011], ["Ti", "2g", 0, 0, 0.4057], ["Cr", "1d", 0.5, 0.5, 0.5], ["Ir", "2h", 0.5, 0.5, 0.0995], ["Ir", "2h", 0.5, 0.5, 0.2986]], "relaxed_in": "r²SCAN", "starting_structure": "a calculated one from the Alexandria database"}, "values": {"sites": {"Ir1": {"isomer_shift_mm_per_s": 1.4, "quadrupole_splitting_mm_per_s": -1.16, "Vzz_1e21_V_per_m2": -7.54, "asymmetry": 0, "Vzz_axis": "along c", "contact_hyperfine_field_T": null}, "Ir2": {"isomer_shift_mm_per_s": 1.39, "quadrupole_splitting_mm_per_s": -2.23, "Vzz_1e21_V_per_m2": -14.5, "asymmetry": 0, "Vzz_axis": "along c", "contact_hyperfine_field_T": null}}, "mean_isomer_shift_mm_per_s": 1.39}, "ground_state": {"method": "r²SCAN", "program": "dft", "energy_above_hull_meV_per_atom": 84, "magnetic_order": "antiferromagnetic", "kind_of_order_is_decided_in_this_method": false}, "notes_on_the_results": {"notes": ["The parameters are for atoms at rest. Velocities are for the γ ray of 73 keV. The splitting has the sign of eQVzz, for the ground level's tabulated quadrupole moment Q of +751 mb (Stone, IAEA, INDC(NDS)-0833, 2021). A site's number counts its element's sites in the structure's order.", "At Ir1 the calculation gives a contact hyperfine field of size 6.5 T.", "At Ir2 the calculation gives a contact hyperfine field of size 0.2 T.", "By Löwdin's projections in the DFT code, Ir1's d orbitals hold 8.02 electrons, and dxy + dx²−y² − (dxz + dyz)/2 − dz² is +0.06, with z along the axis of Vzz; Ir2's d orbitals hold 8.02 electrons, and dxy + dx²−y² − (dxz + dyz)/2 − dz² is +0.03, with z along the axis of Vzz. These counts move charge from anions to cations, so they compare only between sites with like neighbours, and to about 0.03 electron. A positive imbalance makes Vzz more positive, but uneven p orbitals, which aren't counted, often outweigh it.", "The isomer shift is against Ir metal, from the density at the nucleus by a straight line that is fitted to the measured shifts of 7 sites. So few sites make the known error itself unsure, and five of them are complex ions, which we calculated in salts of our own choice.", "The remaining notes are on the crystal's structure and ground state.", "Started from a learned potential's guess instead, DFT relaxes the crystal into another form, with space group P4/mmm and 14.70 Å³ per atom, which is 26 meV per atom lower, and which the energy above the hull doesn't count.", "The magnetic order is undecided, since the lowest states are too close to rank with confidence."]}, "run_times": {"this_property": ["r²SCAN single point with electric field gradients (20 atoms, 800 k-points, spin-polarised): 2.5 min on 16 vCPUs (Intel Xeon).", "r²SCAN single point with electric field gradients on a coarser k-mesh as a check (20 atoms, 288 k-points, spin-polarised): 11 min on 4 vCPUs (Intel Xeon).", "r²SCAN single point (20 atoms, 288 k-points, spin-polarised): 1.8 min on 16 vCPUs (AMD EPYC).", "Together these used 1.9 vCPU-hours."]}}